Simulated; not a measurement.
{"material": "amorphous Si₆₂H₂₄N₇O₇ at 2.322 g/cm³", "nominal_atomic_percent": {"H": 24.0, "N": 7.0, "O": 7.0, "Si": 62.0}, "how_its_cells_were_made": "Learned potentials (NEPs) cooled 6 melts of about 118 atoms (starting temperature 2200 to 2500 K) at 4.8 to 21 K/ps, at the stated density. Of several coolings of each, the amorphous one of lowest energy was annealed by the learned potential PET-MAD. The amorphous ones were 4 from NEP89 and 2 from the NEP fitted to PBEsol. VASP, in r²SCAN+rVV10 without spin, then relaxed each glass's atoms at 0 K. Springs hindered gas molecules from forming while it was hot, and O from bonding to C or H. The density is an input. So fast a quench leaves far more dangling bonds than a real film has, and the composition may really crystallise or unmix.", "cell": "Number 6 of 6. One cell's values scatter about the glass's.", "atoms_in_the_cell": {"H": 28, "N": 8, "O": 9, "Si": 73}, "structure": {"method": "A learned potential's quench, last relaxed in r²SCAN+rVV10 by our DFT code.", "cubic_cell_side_angstrom": 11.863, "positions_angstrom": {"H": [[4.07, 6.57, 10.34], [8.13, 6.77, 7.31], [8.73, 3.72, 1.91], [10.99, 4.05, 1.36], [3.38, 7.19, 4.08], [5.55, 4.86, 11.16], [9.37, 4.24, 6.78], [7.12, 2.6, 2.25], [10.64, 0.92, 2.79], [7.33, 5.06, 5.84], [2.34, 10.89, 5.12], [2.74, 2.71, 2.41], [5.85, 7.35, 7.97], [5.65, 7.04, 0.34], [8.73, 0.52, 9.58], [6.68, 2.77, 4.47], [5.53, 1.4, 7.64], [8.8, 4.96, 4.37], [4.87, 6.28, 6.31], [9.41, 1.69, 1.27], [4.31, 11.32, 7.67], [9.69, 11.43, 2.14], [10.68, 0.39, 11.57], [4.48, 10.97, 3.2], [7.7, 0.16, 2.41], [8.78, 6.02, 2.46], [5.57, 10.61, 1.76], [4.58, 3.38, 0.67]], "N": [[8.01, 2.41, 8.07], [8.63, 2.77, 10.85], [6.89, 2.24, 1.33], [8.48, 4.91, 9.14], [8.76, 5.52, 11.85], [10.71, 1.98, 9.0], [6.92, 4.68, 6.69], [10.95, 4.23, 10.61]], "O": [[5.31, 10.58, 5.48], [6.27, 6.37, 3.94], [8.24, 7.99, 3.11], [4.94, 4.17, 3.41], [6.6, 5.14, 1.65], [5.82, 8.87, 3.47], [4.3, 6.32, 2.05], [7.42, 8.26, 5.53], [7.95, 10.51, 4.32]], "Si": [[10.5, 0.21, 6.0], [8.3, 9.67, 5.69], [9.19, 4.39, 10.64], [5.39, 0.78, 10.89], [2.0, 8.29, 10.2], [1.66, 11.73, 0.05], [6.93, 7.85, 4.04], [1.63, 8.1, 0.71], [11.26, 9.0, 7.69], [7.85, 1.31, 6.72], [8.22, 5.05, 1.54], [8.41, 8.71, 1.63], [1.56, 0.01, 7.96], [11.36, 9.16, 3.47], [10.53, 10.41, 9.4], [8.24, 1.74, 0.37], [1.71, 2.11, 11.13], [4.25, 5.11, 10.49], [0.3, 5.34, 11.22], [4.96, 1.96, 8.89], [5.21, 4.87, 6.6], [0.67, 3.47, 6.34], [1.01, 6.32, 9.25], [4.78, 8.38, 7.88], [5.86, 8.26, 11.41], [11.34, 10.89, 11.55], [8.18, 4.06, 7.66], [6.31, 1.42, 5.03], [9.0, 1.93, 9.39], [8.65, 6.6, 8.69], [5.21, 2.05, 0.96], [4.06, 1.51, 4.88], [11.85, 2.98, 9.82], [10.27, 5.11, 4.2], [11.16, 0.46, 8.22], [7.88, 0.23, 3.87], [2.17, 4.71, 5.08], [4.09, 4.07, 8.47], [1.27, 5.5, 3.14], [6.6, 9.98, 0.91], [0.13, 1.51, 3.0], [5.51, 5.52, 2.76], [10.86, 6.8, 8.15], [0.41, 1.41, 5.27], [10.6, 9.78, 5.61], [2.95, 1.02, 9.43], [8.27, 10.29, 9.61], [4.16, 8.97, 10.04], [7.83, 8.11, 10.17], [10.23, 10.14, 1.66], [9.18, 7.26, 11.86], [11.25, 6.87, 3.07], [2.76, 6.06, 1.49], [2.34, 0.35, 5.82], [1.63, 6.2, 6.73], [2.72, 8.24, 6.8], [7.57, 10.97, 7.52], [1.71, 4.06, 8.34], [3.64, 11.12, 10.77], [11.61, 3.8, 2.69], [9.27, 1.81, 4.9], [5.38, 10.44, 7.12], [3.59, 1.48, 2.6], [4.73, 9.87, 4.15], [4.22, 3.77, 4.86], [1.65, 9.53, 2.75], [11.27, 5.43, 6.31], [2.92, 8.54, 4.49], [1.53, 9.58, 8.27], [1.84, 11.86, 2.3], [2.41, 4.36, 11.76], [7.42, 11.58, 11.34], [11.4, 7.05, 0.72]]}}, "density": {"method": "It's an input.", "g_per_cm3": 2.32}, "pressure": {"method": "The static pressure at that density, in r²SCAN+rVV10 by our DFT code.", "known_error": "It was within 1.5 GPa of VASP's in 19 films. It depends on the quench, and isn't a prediction of a deposited film's stress.", "gpa": 4.9}, "thermal_conductivity": {"method": "Calculated by the harmonic theory of Allen and Feldman, in r²SCAN+rVV10 without spin, by our plane-wave PAW DFT code. That relaxed the cell's atoms again at its volume, to 0.003 eV/Å, and found its force constants by perturbation theory, at 500 eV and the k-point (¼, ¼, ¼). They were interpolated to 4×4×4 wavevectors, with the long-ranged forces of the Born charges. A mode's diffusivity sums its couplings to the others by the heat flux, and we gave that sum's delta function a Gaussian's standard deviation of 1.3 meV, which is four spacings of the lower half of the modes. The modes have Bose–Einstein statistics, and the structure is frozen at every temperature. Anharmonicity, the long free paths of sound waves, any electrons' heat and a film's interfaces are left out.", "known_error": "It failed its check, and can read far too low. For 17 films of silicon nitride, silicon and carbon at room temperature, it gave a median 0.7 of the measured value, and 0.4 to 1.0 for eight in ten. It told them apart no better than one constant does. Hydrogenated silicon came out at a third of the measured value, and a bulk diamond-like carbon at under a tenth. Three carbon films read 0.8 to 1.5 at room temperature, and 0.4 to 0.9 at 100 K.", "cautions": ["Some of these results are doubtful; see the notes after them."], "at_300_k_w_per_m_k": 0.657, "along_x_y_and_z_at_300_k_w_per_m_k": [0.607, 0.686, 0.677], "by_temperature_w_per_m_k": {"100 K": 0.386, "150 K": 0.506, "200 K": 0.58, "250 K": 0.626, "300 K": 0.657, "400 K": 0.692, "500 K": 0.711, "600 K": 0.722}, "notes_on_the_results": {"cautions": ["In this cell, halving or doubling the Gaussian changes the value at 100 K by 13%."]}}, "dielectric_response": {"method": "Perturbation theory in r²SCAN+rVV10 by our DFT code, on a shifted 2×2×2 mesh, with the ions' part from the harmonic modes at Γ. One soft mode can dominate that part in a cell.", "known_error": "These weren't checked against measurements, and defect levels in a quenched cell's gap can inflate them. In 16 cells the electronic constant was a median 7% above that of a method in VASP, and the static one 11%.", "electronic_dielectric_constant": 10.7, "static_dielectric_constant": 12.8, "mean_born_charges_e": {"H": -0.51, "N": -2.88, "O": -2.44, "Si": 0.81}}, "run_times": ["r²SCAN+rVV10 relaxation, perturbation theory with a field and Allen–Feldman sums in our DFT code (118 atoms): 1,582 s on 16 vCPUs (AMD EPYC)."]}